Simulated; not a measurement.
{"formula": "La2Au15Sn2", "space_group": "R-3m", "property": "orbital make-up of the electronic states", "method": {"name": "r²SCAN, with Löwdin's projections of the states", "program": "our DFT code", "known_error": "In our tests on 61 crystals, our DFT code and VASP agreed within 0.05 eV on a centre and 1 point on a share nine times in ten, but another choice of orbitals often changes a share by 10 to 60% of itself, and typically moves a centre by 0.1 eV, or by 0.3 for an early metal's d and 0.7 for a metal's p."}, "notes": ["Our DFT code projects the states on free atoms' orbitals, made orthogonal by Löwdin's method, and our own script averages over energy, so counts and shares are approximate.", "A shell's centre is the mean energy of the middle 80% of its filled states, over all its element's atoms, and its marks are the means around their 10% and 90% points. Its count includes its share of the bonds, so a formally empty shell has one too.", "Energies are from the Fermi level, and states are counted down to −12 eV, or −17 for La 5d, Sn 5s and Sn 5p. A shell may have gaps between its marks, so its centre is a mean and needn't be a level. Weight in a distant band can pull a mark far out, and the centre too.", "Densities of states are of both spins, and are converged to about 5%, except beside narrow peaks and in dips. Those at the Fermi level are averaged over about 0.1 eV, so beside a steep edge they take in its tail.", "The rest of the states lies in shells that aren't named, such as most elements' outer s, or in no orbital, as between the atoms. Most metals' empty p shells aren't projected on, so their neighbours' counts and shares take in part of that weight.", "The d shell of La is wide enough to take in part of the neighbours' states, so its weight in the filled states and at the Fermi level can be too high.", "The f shell of La is empty in the free atom, so its count is mixed in from other states, and its weight in the filled states and at the Fermi level depends much on the projection.", "These states are calculated without spin–orbit coupling, which would split Au 5d and Sn 5p."], "structure": {"cell": {"a": 9.741, "c": 14.162}, "sites": [["La", "6c", 0, 0, 0.3469], ["Au", "9d", 0.5, 0, 0.5], ["Au", "18f", 0.3186, 0, 0], ["Au", "18h", 0.1608, 0.8392, 0.4888], ["Sn", "6c", 0, 0, 0.1007]], "relaxed_in": "r²SCAN", "starting_structure": "a calculated one from the Alexandria database"}, "values": {"filled_shells": {"La 5d": {"electrons_per_atom": 2.0, "centre_eV": -3.23, "lower_mark_eV": -6.6, "upper_mark_eV": -0.3}, "La 4f": {"electrons_per_atom": 0.2, "centre_eV": -2.55, "lower_mark_eV": -5.7, "upper_mark_eV": -0.2}, "Au 5d": {"electrons_per_atom": 9.7, "centre_eV": -4.57, "lower_mark_eV": -6.4, "upper_mark_eV": -2.7}, "Sn 5s": {"electrons_per_atom": 1.6, "centre_eV": -7.22, "lower_mark_eV": -9.9, "upper_mark_eV": -2.3}, "Sn 5p": {"electrons_per_atom": 2.8, "centre_eV": -3.55, "lower_mark_eV": -7.3, "upper_mark_eV": -0.5}}, "states_at_the_fermi_level_per_eV_per_atom": 0.44, "mean_states_per_eV_per_atom_in_ranges_from_the_fermi_level": {"−1.5 to 0 eV": 0.34, "−0.3 to 0 eV": 0.4, "0 to 0.3 eV": 0.46, "0 to 1.5 eV": 0.69}, "shares_at_the_fermi_level_percent": {"La 5d": 25, "Au 5d": 22, "Sn 5p": 11, "La 4f": 2, "Sn 5s": 1, "the rest": 39}, "states_at_the_fermi_level_per_eV_per_atom_of_its_element": {"La 5d": 1.04, "La 4f": 0.1, "Au 5d": 0.12, "Sn 5s": 0.043, "Sn 5p": 0.47}}, "ground_state": {"method": "r²SCAN", "program": "our DFT code", "energy_above_hull_meV_per_atom": 53, "magnetic_order": "none"}, "notes_on_the_results": {"notes": ["Within 1.5 eV of the Fermi level the density of states, per eV and atom and averaged over about 0.1 eV, is highest (3.78) at the upper end of that range. Within 1.5 eV of the Fermi level it is lowest (0.25) at −1.15 eV."]}, "run_times": {"this_property": ["Our DFT code, r²SCAN single point with density of states (19 atoms, 5×5×5 k-mesh, 9×9×9 k-mesh for the density of states): 67 s on 16 vCPUs (Intel Xeon)."]}}